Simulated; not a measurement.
{"formula": "AgZnAsS3", "space_group": "Cc", "property": "piezoelectric response", "method": {"name": "r²SCAN, from the Berry phases and stresses of strained cells, the Born charges and the vibrations at Γ, at 0 K", "program": "dft", "known_error": "In our tests of r²SCAN on three crystals like wurtzite, d₃₃ was 2 to 20% from the measured one, and a soft crystal's coefficients, or those whose electrons' and atoms' parts largely cancel, can be much further off."}, "notes": ["The coefficients are the independent ones of one domain, in Voigt's notation, with x along a and y in the plane of a and b. e is for a held strain, and d for a free crystal. Both change sign in the inverted crystal.", "The remaining notes are on the crystal's structure and ground state.", "r²SCAN puts Cu's and Ag's filled d levels too high, so such a compound's gap is typically 0.6 to 1.1 eV too narrow, and can close."], "values": {"largest_longitudinal_e_C_per_m2": 0.42, "largest_longitudinal_d_pC_per_N": 8.0, "largest_shear_d_pC_per_N": 12.6, "size_of_hydrostatic_d_pC_per_N": 7.4, "largest_longitudinal_g_mV_m_per_N": 88.1, "largest_thickness_coupling_k2_percent": 3.2, "largest_shear_thickness_coupling_k2_percent": 1.9, "largest_clamped_film_e31f_C_per_m2": 0.2, "largest_harvesting_figure_GPa": 0.35, "e_C_per_m2": {"e11": 0.26, "e12": -0.1, "e13": -0.04, "e15": 0.18, "e24": 0.16, "e26": 0.08, "e31": 0.16, "e32": 0.31, "e33": 0.4, "e35": 0.02}, "d_pC_per_N": {"d11": 3.1, "d12": -1.6, "d13": 0.0, "d15": 8.9, "d24": 11.0, "d26": 6.1, "d31": -1.0, "d32": 2.3, "d33": 6.0, "d35": 4.8}, "elastic_constants_GPa": {"C11": 95.3, "C12": 36.5, "C13": 26.7, "C22": 92.7, "C23": 28.8, "C33": 67.4, "C44": 19.1, "C55": 18.5, "C66": 29.4, "C15": 2.6, "C25": -7.1, "C35": -8.3, "C46": -8.8}}, "structure": {"cell": {"a": 6.578, "b": 11.089, "c": 7.619, "beta": 115.04}, "sites": [["Ag", "4a", 0, 0.0425, 0], ["Zn", "4a", 0.0293, 0.2865, 0.5298], ["As", "4a", 0.4974, 0.1364, 0.5012], ["S", "4a", 0.379, 0.3708, 0.1547], ["S", "4a", 0.423, 0.2706, 0.7038], ["S", "4a", 0.4261, 0.0338, 0.1248]], "relaxed_in": "r²SCAN", "starting_structure": "a calculated one from the Alexandria database"}, "ground_state": {"method": "r²SCAN", "program": "dft", "energy_above_hull_meV_per_atom": 35, "magnetic_order": "none"}, "notes_on_the_results": {"notes": ["The longitudinal e is largest in size along (x, y, z) = (0.78, 0.00, 0.63), at +0.42 C/m². Of that, −0.69 comes from the electrons with the atoms held, and +1.11 from the atoms' shifts.", "A plate's most nearly longitudinal thickness vibration has a coupling k² of up to 3.2%, with the plate's normal along (x, y, z) = (0.47, 0.00, 0.88). Along it, the static permittivity with the cell held is 9.7, and the stiffness against stretching is 58 GPa. A shear thickness vibration's k² is up to 1.9%, with the normal along b. Its motion is along (x, y, z) = (0.50, 0.00, 0.87), with an e of 0.18 C/m² in size and a stiffness at zero field of 14.0 GPa. The static permittivity along that normal is 13.0.", "In a film that its substrate holds in the plane, the transverse coefficient e₃₁,f, which is the charge on its faces for a stretch in the plane, is up to 0.20 C/m² in size, with the film's normal along (x, y, z) = (−0.57, 0.00, 0.82). With that normal, e₃₁,f is +0.20 C/m² for a stretch along (x, y, z) = (0.00, 1.00, 0.00), against −0.01 for one across that. Of the +0.20, −0.33 comes from the electrons with the atoms held, and +0.53 from the atoms' shifts. The harvesting figure e₃₁,f²/ε is up to 0.35 GPa, with the normal along (x, y, z) = (−0.49, 0.00, 0.87), where the film's relative permittivity is 12.4.", "In size, the largest longitudinal d is 8.0 pC/N, along (x, y, z) = (0.47, 0.47, 0.75). The largest voltage coefficient g of a plate with electrodes on its faces, which is d over the free crystal's permittivity, both along its normal, is 88.1 mV m/N, along (x, y, z) = (0.59, 0.00, 0.81). The largest shear coefficient of any cut is 12.6 pC/N in size, with the field along b, and the shear in a plane that contains the field. The hydrostatic coefficient, which is the polarisation that an equal pressure on all sides gives, is 7.4 pC/N in size."]}, "run_times": {"this_property": ["r²SCAN DFPT Γ-point phonons, permittivity and Born charges with their ground state (12 atoms, 63 k-points, further k-points of its own for the field's response): 50 s on 16 vCPUs (AMD EPYC).", "r²SCAN single point with Berry-phase polarisation, 9 runs (12 atoms, 4×4×4 k-mesh): 12 to 48 s each on 4 vCPUs, summing to 3.8 min.", "Together these used 28 vCPU-minutes."]}}